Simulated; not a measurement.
{"formula": "LiGeNbO5", "space_group": "Pnma", "property": "refractive index and optical absorption", "method": {"name": "r²SCAN by independent particles, moved to HSE06's gap, without excitons, local fields, phonons or spin–orbit coupling", "program": "dft", "known_error": "In our tests on 54 crystals with direct gaps over 1.2 eV, it missed the refractive index measured below the gap by 3% on average, while Abbe numbers were about a quarter too high, and absorption near the edge was often only half the measured."}, "notes": ["The onsets share the error of HSE06's gap. In our tests on 35 oxides of early transition metals to which it gave over 4 eV, HSE06's gap was always wider than the measured one, mostly an edge of absorption, by 1.0 eV on average.", "Coordinates of k are in the reciprocal axes of the conventional cell.", "The remaining notes are on the crystal's structure and ground state.", "In a wide-gap oxide of Ti, V, Nb, Ta, Mo or W, the gap in r²SCAN is typically 0 to 15% below the measured edge of absorption, by our tests."], "structure": {"cell": {"a": 7.77, "b": 6.713, "c": 7.519}, "sites": [["Li", "4a", 0, 0, 0], ["Ge", "4c", 0.1304, 0.25, 0.3671], ["Nb", "4c", 0.3381, 0.25, 0.7729], ["O", "4c", 0.1148, 0.25, 0.8369], ["O", "4c", 0.3152, 0.25, 0.4997], ["O", "4c", 0.444, 0.25, 0.0008], ["O", "8d", 0.1245, 0.0399, 0.232]], "relaxed_in": "r²SCAN", "starting_structure": "a measured one from the Crystallography Open Database"}, "values": {"refractive_index_at_long_wavelengths": 1.91, "electronic_permittivity": 3.64, "refractive_index_at_589_nm": 1.94, "refractive_index_at_589_nm_by_polarisation": {"along a": 1.99, "along b": 1.91, "along c": 1.93}, "birefringence_at_long_wavelengths": 0.068, "birefringence_at_589_nm": 0.073, "abbe_number": 34, "onset_of_direct_absorption_at_1_per_μm_eV": 5.52, "onset_above_band_gap_eV": 0.26, "onset_of_direct_absorption_at_10_per_μm_eV": 5.81, "direct_absorption_at_589_nm_per_μm": 0, "efficiency_of_an_ideal_solar_cell_0.5_μm_thick_by_direct_absorption_percent": 0.0}, "measured": ["The measured electronic permittivity is 4.38, along a, at room temperature, from a fit to infrared reflectance, on a single crystal (Yakovlev et al., Physics of the Solid State, 2024). In this crystal's measurements the axes have been renamed where needed, so that they should be the calculated cell's. The papers may name them otherwise.", "The measured electronic permittivity is 4.79, along b, at room temperature, from a fit to infrared reflectance, on a single crystal (Yakovlev et al., Physics of the Solid State, 2024). In this crystal's measurements the axes have been renamed where needed, so that they should be the calculated cell's. The papers may name them otherwise.", "The measured electronic permittivity is 4.4, along c, at room temperature, from a fit to infrared reflectance, on a single crystal (Yakovlev et al., Physics of the Solid State, 2024). In this crystal's measurements the axes have been renamed where needed, so that they should be the calculated cell's. The papers may name them otherwise."], "ground_state": {"method": "r²SCAN", "program": "dft", "energy_above_hull_meV_per_atom": 5, "magnetic_order": "none"}, "notes_on_the_results": {"notes": ["Every transition is moved up by 1.14 eV, which makes the least direct gap 5.43 eV, as in HSE06. The band gap in HSE06 is 5.26 eV, and without phonons nothing is absorbed between the two.", "The transition across r²SCAN's least direct gap, at a point near k = (0, 0.42, 0.42), is weak: its Kane energy 2|p|²/m is 0.03 eV, as a mean over polarisations (0.00 along a, 0.01 along b and 0.08 along c). Several states lie at each end, and the Kane energy is summed over those at one end. The first transition at that point whose mean Kane energy is 1 eV or more lies 0.82 eV higher.", "Some polarisation reaches 1 per μm at 5.49 eV, and at 5.58 eV all of them do, a spread of 0.10 eV. By axis, it is first reached at 5.58 eV along a, 5.50 eV along b and 5.49 eV along c.", "Up to 12 eV, the mean ε₂, smoothed, has peaks of 7.0 at 6.8 eV and 3.6 at 10.2 eV."]}, "run_times": {"this_property": ["HSE06 single point with band energies (32 atoms, 3×3×3 k-mesh, bands at 8 k-points): 1.7 min on 16 vCPUs (AMD EPYC).", "r²SCAN single point with independent-particle optics, 2 runs (32 atoms, 48 k-points): 47 s (1 k-point for the optics, 73 empty bands) and 17 min (108 empty bands) on 4 vCPUs (AMD EPYC).", "Together these used 97 vCPU-minutes."]}}